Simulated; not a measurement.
{"formula": "Cu3V4S8", "space_group": "Cm", "property": "effective masses", "method": {"name": "r²SCAN without spin–orbit coupling or phonons, as the bare bands' conductivity masses, averaged over each edge's carriers at 300 K", "program": "The DFT code and BoltzTraP2 26.3.1", "known_error": "Our tests don't cover masses that fail their checks, or that are from a gap under 0.1 eV."}, "notes": ["Carrier masses, by BoltzTraP2 on the DFT code's bands in r²SCAN without spin–orbit coupling, whose gap is 0.06 eV. They are averaged over the carriers in all of a band edge's valleys at 300 K, with one relaxation time. The figures in these notes are only a guide, and aren't given as values.", "Values are capped at 50 mₑ. A heavier mass is only rough, and the interpolation's noise can make it far too light.", "The remaining notes are on the crystal's structure and ground state.", "r²SCAN can choose the wrong magnetic order, or give one to a crystal that really has none."], "caution": "Some of these results are doubtful; see the notes after them.", "structure": {"cell": {"a": 11.951, "b": 6.956, "c": 7.285, "beta": 123.43}, "sites": [["Cu", "2a", 0, 0, 0], ["Cu", "4b", 0.2441, 0.2418, -0.0059], ["V", "2a", 0.3618, 0, 0.5716], ["V", "2a", 0.8352, 0, 0.566], ["V", "4b", 0.1077, 0.274, 0.5601], ["S", "2a", 0.0906, 0, 0.7832], ["S", "2a", 0.1192, 0, 0.3619], ["S", "2a", 0.6036, 0, 0.3203], ["S", "2a", 0.6008, 0, 0.8122], ["S", "4b", 0.3498, 0.2502, 0.8064], ["S", "4b", 0.3648, 0.2516, 0.3548]], "relaxed_in": "r²SCAN", "starting_structure": "a measured one from the Crystallography Open Database"}, "values": {"electron_mass_mₑ": null, "hole_mass_mₑ": null}, "ground_state": {"method": "r²SCAN", "program": "dft", "energy_above_hull_meV_per_atom": 73, "magnetic_order": "antiferromagnetic", "kind_of_order_is_decided_in_this_method": false}, "notes_on_the_results": {"notes": ["Electrons: 0.62 mₑ at 18° from the normal to the ab plane, 3.34 along b and 110 at 18° from a, with a harmonic mean of 1.57. Their density-of-states mass, with all bands and valleys, is 2.49 mₑ. At the edge's own wavevector, the next band of its spin lies 0.18 eV higher. Among the states within 0.1 eV of the edge, that vertical distance falls to about 0.07 eV.", "Holes: 2.23 mₑ along b, 5.96 at 3° from the normal to the ab plane and 8.13 at 3° from a, with a harmonic mean of 4.06. Their density-of-states mass, with all bands and valleys, is 6.58 mₑ. At the edge's own wavevector, the next band of its spin lies 0.16 eV lower. Among the states within 0.1 eV of the edge, that vertical distance falls to about 0.01 eV.", "The magnetic cell is twice as large as the crystal's primitive cell. That folds the bands, so the next band can be the same one, brought from another wavevector.", "With a gap under 0.1 eV the masses are unsure, since a slight error in the levels could close it, or change a light mass greatly.", "The remaining notes are on the crystal's structure and ground state.", "Its volume ends 5% larger than in the measured structure from which it began, which is beyond the usual error.", "The magnetic order is undecided, since the lowest states are too close to rank with confidence.", "Against the structure on which the magnetic orders were first compared, the lowest one's relaxation shifts atoms by up to 0.12 Å.", "Calculated moments can open a gap as narrow as this crystal's in one that is really a metal, as r²SCAN's do in TaSe₂, though a real gap may also be wider."]}, "run_times": {"this_property": ["r²SCAN single point with band energies, 8 runs (30 atoms, 192 k-points, spin-polarised): from 5.3 min (bands at 34 k-points) to 20 min (bands at 258 k-points) on 16 vCPUs (AMD EPYC), summing to 79 min.", "BoltzTraP2, band interpolation and Boltzmann transport (30 atoms, 16 bands, 499 irreducible k-points): 12 s on 4 vCPUs (AMD EPYC).", "Together these used 21 vCPU-hours."]}}